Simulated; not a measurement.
{"material": "Ge₀.₈₇₅Sn₀.₁₂₅/ZnS₀.₁₂₅Te₀.₈₇₅ on InP(110)", "family": "junctions between semiconductors of different families", "design": {"substrate": "InP", "face": "110", "first": "Ge0.875Sn0.125", "second": "ZnS0.125Te0.875"}, "method": "VASP, version 6.6.1. Each layer is strained to the substrate's lattice and relaxed in r²SCAN+rVV10, an alloy as one quasirandom cell of 32 atoms. Its band edges are HSE06's, plus the shift that spin–orbit coupling gives the valence edge at Γ in r²SCAN. An alloy's conduction edge is the centre of its lowest valley, by our own unfolding of the cell's states. A cubic alloy's valence edge comes from the centre of its cell's three top levels, which our own code splits again by the standard three-band formula, with the parent crystals' calculated splitting under that strain and the cell's own strength of spin–orbit coupling. A superlattice of the two, of 24 to 128 atoms and relaxed in r²SCAN, lines them up by the electrostatic potential at its inner atoms. Our own optimiser moves the atoms, and a step whose electrons don't converge is discarded and repeated with another algorithm.", "check_against_measurements": {"summary": "Against 14 measured junctions between families, the barrier for holes missed by 0.38 eV on average and by up to 0.75. Ten have germanium or its tin alloy as one side, six of them from one laboratory, and all ten steps came out too large in size. Only two join a III–V to a II–VI, and both came out about 0.2 eV too small. The other two, with silicon and copper chloride, came out 0.6 eV too small, and silicon-rich layers were left out of these rules after that was seen. Ten were measured on (001), where the offset depends on the interface's make-up, and all were calculated on (110). Barriers for electrons missed by 0.34 on average, their changes were no better than predicting none, and the gaps weren't scored.", "properties": {"barrier for holes": {"bar": "missed, with values 0.38 eV off on average against a bar of 0.34, though its error in a change is 0.17 where predicting no change has 0.49", "least_change_taken_as_resolved": "0.65 eV"}}, "failed": {"barrier for electrons": "an error in a change of 0.34 eV, against a bar of 0.17 and 0.33 for predicting no change"}}, "no_result": "In HSE06 the s-like conduction state of Ge₀.₈₇₅Sn₀.₁₂₅ lies below the top of its valence band, even without spin–orbit coupling, so it has no ordinary band edges.", "run_times": ["r²SCAN+rVV10 relaxation of a strained layer in VASP, 2 runs (32 atoms): 2,106 to 3,825 s each on 16 vCPUs (AMD EPYC, Intel Xeon).", "r²SCAN and HSE06 levels of a strained layer in VASP, 2 runs (32 atoms): 3,390 to 5,863 s each on 16 vCPUs (AMD EPYC).", "r²SCAN levels of a strained layer, without and with spin–orbit coupling, in VASP, 2 runs (32 atoms): 775 to 1,452 s each on 16 vCPUs (AMD EPYC).", "r²SCAN relaxation of the superlattice in VASP (128 atoms): 3,788 s on 60 vCPUs (AMD EPYC)."]}